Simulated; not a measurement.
{"formula": "Ni7SnP2", "space_group": "I4/mmm", "property": "magnetic ground state among collinear orders", "method": {"name": "r²SCAN", "program": "dft", "known_error": "On metals of V to Ni other than oxides and halides in our tests, it told rightly whether a magnet has a net moment or is an antiferromagnet in 82 of 96, made strong magnets' net moments 14% too large on average, and gave moments to 13 of 22 that have no magnetic order. Its competing phases and elements may have used any of our builds. Put on one zero, their energies agreed within 0.13 meV per atom in nine of ten, but about one magnetic run in fifty ended in another state."}, "notes": ["The moments are spins alone, and a site's is that within a sphere whose radius is about 0.4 of its atom's shortest bond.", "A label such as Ni2 counts that element's sites, in the structure's order.", "The values leave out spin–orbit coupling.", "This is the lowest state found from seven collinear starts."], "caution": "Some of these results are doubtful; see the notes after them.", "structure": {"cell": {"a": 3.676, "c": 17.788}, "sites": [["Ni", "2a", 0, 0, 0], ["Ni", "4d", 0, 0.5, 0.25], ["Ni", "8g", 0, 0.5, 0.1062], ["Sn", "2b", 0, 0, 0.5], ["P", "4e", 0, 0, 0.175]], "relaxed_in": "r²SCAN", "starting_structure": "a calculated one from the Alexandria database"}, "values": {"magnetic_order": "ferromagnetic", "kind_of_order_is_decided_in_this_method": false, "net_moment_μB_per_formula_unit": 0.26, "magnetisation_T": 0.026, "site_moments_μB": {"Ni2": 0.05, "Ni3": 0.05}, "spin_polarisation_at_fermi_level_percent": -1}, "ground_state": {"method": "r²SCAN", "program": "dft", "energy_above_hull_meV_per_atom": 6}, "notes_on_the_results": {"notes": ["Its moments are too faint for the states to be ranked, so the kind of order isn't decided.", "The polarisation is averaged over about 0.1 eV, and is negative since it favours the minority spin.", "DFT often gives a metal weak moments that the real one lacks, so this one's may not be real."]}}